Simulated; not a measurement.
{"formula": "TiSnO3", "space_group": "P4mm", "property": "elastic stiffness", "method": {"name": "r²SCAN, from the stresses under strains of about 1% with the atoms relaxed, at 0 K", "program": "dft", "known_error": "In our tests of r²SCAN on semiconductors and insulators without moments, the bulk modulus was typically 6% from the measured one (167 crystals), and the shear modulus 4%, mostly too high (57)."}, "notes": ["The constants are the independent ones, in Voigt's notation, with x along a and y in the plane of a and b.", "The first three moduli are a polycrystal's, as Hill's means of Reuss's and Voigt's bounds, and they give the sound speeds and the Debye temperature. The hydrostatic bulk modulus is a single crystal's, in the limit of zero pressure. The minimum conductivity is Cahill's estimate of what vibrations alone would carry in the same solid fully disordered, at high temperature, and isn't the crystal's.", "An elastically stable crystal can still have unstable vibrations.", "The values leave out spin–orbit coupling.", "The remaining notes are on the crystal's structure and ground state.", "The gap in r²SCAN is typically 20 to 30% too narrow, by our tests."], "caution": "Some of these results are doubtful; see the notes after them.", "values": {"bulk_modulus_GPa": 74.7, "shear_modulus_GPa": 40.7, "young_modulus_GPa": 103, "poisson_ratio": 0.27, "elastically_stable": true, "elastic_constants_GPa": {"C11": 190, "C12": 90.2, "C13": 51.3, "C33": 58.3, "C44": 27.8, "C66": 105}, "density_g_per_cm3": 5.37, "hydrostatic_bulk_modulus_GPa": 57.7, "bulk_modulus_bounds_GPa": [57.7, 91.6], "shear_modulus_bounds_GPa": [33.1, 48.4], "universal_anisotropy_index": 2.9, "bulk_over_shear_modulus": 1.83, "young_moduli_along_x_y_z_GPa": [131, 131, 39.5], "linear_compressibilities_along_x_y_z_per_TPa": [0.63, 0.63, 16.0], "longitudinal_sound_speed_km_per_s": 4.9, "transverse_sound_speed_km_per_s": 2.75, "mean_sound_speed_km_per_s": 3.06, "debye_temperature_K": 385, "minimum_lattice_thermal_conductivity_W_per_m_K": 1.0}, "measured": ["Measured on TiSnO3 (R-3): bulk modulus 23 GPa (synchrotron powder diffraction in a diamond anvil cell to 19 GPa)."], "structure": {"cell": {"a": 3.805, "c": 4.579}, "sites": [["Ti", "1a", 0, 0, 0], ["Sn", "1b", 0.5, 0.5, 0.4241], ["O", "1a", 0, 0, 0.6272], ["O", "2c", 0.5, 0, 0.1272]], "relaxed_in": "r²SCAN", "starting_structure": "a calculated one from the Alexandria database"}, "ground_state": {"method": "r²SCAN", "program": "dft", "energy_above_hull_meV_per_atom": 94, "magnetic_order": "none"}, "notes_on_the_results": {"notes": ["The crystal is so anisotropic that its polycrystal's moduli are only a rough guide.", "The remaining notes are on the crystal's structure and ground state.", "Another structure of this formula, one from the Materials Project in space group R-3, lies 83 meV per atom below the crystal."]}, "run_times": {"this_property": ["r²SCAN relaxation in a fixed cell for the elastic constants, 5 runs (5 atoms, 256 k-points): from 7 s (1 step) to 21 s (6 steps) on 4 vCPUs (AMD EPYC), summing to 78 s."]}}